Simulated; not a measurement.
{"formula": "Sn(NH2)2F2", "space_group": "C2/m", "property": "refractive index and optical absorption", "method": {"name": "r²SCAN+rVV10 by independent particles, moved to HSE06's gap, without excitons, local fields, phonons or spin–orbit coupling", "program": "dft", "known_error": "In our tests on 54 crystals with direct gaps over 1.2 eV, it missed the refractive index measured below the gap by 3% on average, while Abbe numbers were about a quarter too high, and absorption near the edge was often only half the measured."}, "notes": ["Local fields would lower the index and the absorption most for light polarised perpendicular to its chains.", "The onsets rest on HSE06's gap, which is too narrow in such halides, and leave out excitons, which lower a real edge and so take back part of that error. In our tests on five, that gap lay from 1.5 eV under the measured edge of absorption to 0.3 above it.", "The remaining notes are on the crystal's structure and ground state.", "The gap in r²SCAN+rVV10 is typically 20 to 30% too narrow, by our tests."], "values": {"refractive_index_at_long_wavelengths": 1.65, "electronic_permittivity": 2.72, "refractive_index_at_589_nm": 1.67, "refractive_index_at_589_nm_by_polarisation": {"along c": 1.62, "perpendicular to the bc plane": 1.64, "along b": 1.74}, "birefringence_at_long_wavelengths": 0.105, "birefringence_at_589_nm": 0.117, "abbe_number": 55, "onset_of_direct_absorption_at_1_per_μm_eV": 5.99, "onset_above_band_gap_eV": 1.26, "onset_of_direct_absorption_at_10_per_μm_eV": 6.78, "direct_absorption_at_589_nm_per_μm": 0, "efficiency_of_an_ideal_solar_cell_0.5_μm_thick_by_direct_absorption_percent": 0.0}, "structure": {"cell": {"a": 10.676, "b": 3.265, "c": 4.974, "beta": 107.35}, "sites": [["Sn", "2a", 0, 0, 0], ["N", "4i", 0.3891, 0, 0.7629], ["H", "4i", 0.294, 0, 0.7696], ["H", "4i", 0.3872, 0, 0.5567], ["F", "4i", 0.1195, 0, 0.7548]], "relaxed_in": "r²SCAN+rVV10", "starting_structure": "a measured one, of the deuterated compound, from the Crystallography Open Database"}, "ground_state": {"method": "r²SCAN+rVV10", "program": "dft", "energy_above_hull_meV_per_atom": 0, "magnetic_order": "none"}, "notes_on_the_results": {"notes": ["Every transition is moved up by 0.99 eV, which makes the least direct gap 4.81 eV, as in HSE06. The band gap in HSE06 is 4.73 eV, and without phonons nothing is absorbed between the two.", "The transition across r²SCAN+rVV10's least direct gap, at Γ, is forbidden or nearly so: its Kane energy 2|p|²/m is under 0.01 eV. The first transition at that point whose mean Kane energy is 1 eV or more lies 1.19 eV higher.", "Direct absorption that is under 1 per μm, but can still matter in a thick piece, begins at the least direct gap of 4.81 eV.", "Some polarisation reaches 1 per μm at 5.47 eV, and at 7.22 eV all of them do, a spread of 1.76 eV. The first polarisation lies along b and the last at 34° from c, 90° apart.", "Up to 12 eV, the mean ε₂, smoothed, has peaks of 1.9 at 7.9 eV, 2.5 at 9.1 eV and 3.6 at 11.0 eV."]}, "run_times": {"this_property": ["HSE06 single point with band energies (9 atoms, 72 k-points, bands at 3 k-points): 8 s on 16 vCPUs (AMD EPYC).", "r²SCAN+rVV10 single point with independent-particle optics, 2 runs (9 atoms, 225 k-points): 12 s (1 k-point for the optics, 15 empty bands) and 1.7 min (22 empty bands) on 4 vCPUs (AMD EPYC).", "Together these used 9.7 vCPU-minutes."]}}